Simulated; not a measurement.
{"formula": "BaCaOsO6", "space_group": "P312", "property": "electric field gradients and quadrupole couplings", "method": {"name": "r²SCAN", "program": "dft", "known_error": "These runs use's own PAW data, which differ from the ground state's."}, "notes": ["The gradients are for atoms at rest. Vzz is the tensor's principal value of largest size. A coupling is the size of eQVzz/h, for the isotope's tabulated quadrupole moment Q (Stone, IAEA, INDC(NDS)-0833, 2021).", "Spin–orbit coupling is left out, which can move the gradients at and beside Os. In our tests it moved some heavy elements' by next to nothing, and Bi's in Bi₂Se₃ by over half.", "We haven't compared a gradient at Os with measurement, so the known error doesn't cover it.", "The remaining notes are on the crystal's structure and ground state.", "The gap in r²SCAN is typically 20 to 30% too narrow, by our tests."], "caution": "Some of these results are doubtful; see the notes after them.", "values": {"sites": {"Ba": {"Vzz_1e21_V_per_m2": -3.19, "asymmetry": 0.0, "isotope": "137Ba", "quadrupole_coupling_size_MHz": 18.2, "highest_NQR_line_MHz": 9.11}, "Ca": {"Vzz_1e21_V_per_m2": 1.9, "asymmetry": 0.0, "isotope": "43Ca", "quadrupole_coupling_size_MHz": 1.88, "highest_NQR_line_MHz": 0.403}, "Os": {"Vzz_1e21_V_per_m2": -1.35, "asymmetry": 0.0, "Vzz_axis": "along c", "isotope": "189Os", "quadrupole_coupling_size_MHz": 28.0, "highest_NQR_line_MHz": 14.0}, "O": {"Vzz_1e21_V_per_m2": 2.76, "asymmetry": 0.99, "isotope": "17O", "quadrupole_coupling_size_MHz": 1.71, "highest_NQR_line_MHz": 0.452}}}, "structure": {"cell": {"a": 5.621, "c": 5.424}, "sites": [["Ba", "1a", 0, 0, 0], ["Ca", "1d", "1/3", "2/3", 0.5], ["Os", "1f", "2/3", "1/3", 0.5], ["O", "6l", 0.4052, 0.0576, 0.6966]], "relaxed_in": "r²SCAN", "starting_structure": "a calculated one from the Alexandria database"}, "ground_state": {"method": "r²SCAN", "program": "dft", "energy_above_hull_meV_per_atom": 37, "magnetic_order": "none"}, "notes_on_the_results": {"notes": ["By Löwdin's projections in the DFT code, Os's d orbitals hold 5.35 electrons, and dxy + dx²−y² − (dxz + dyz)/2 − dz² is 0.00, with z along the axis of Vzz. These counts move charge from anions to cations, so they compare only between sites with like neighbours, and to about 0.03 electron. A positive imbalance makes Vzz more positive, but uneven p orbitals, which aren't counted, often outweigh it.", "Where the asymmetry is near 1, Vzz's sign and axis say little."]}, "run_times": {"this_property": ["r²SCAN single point with electric field gradients (9 atoms, 7×7×7 k-mesh): 14 s on 4 vCPUs (Intel Xeon).", "r²SCAN single point (9 atoms, 7×7×7 k-mesh): 7 s on 4 vCPUs (AMD EPYC).", "Together these used 84 vCPU-seconds."]}}